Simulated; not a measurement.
{"formula": "Ta2NbFe8Ga", "space_group": "P3m1", "property": "electric field gradients and quadrupole couplings", "method": {"name": "r²SCAN", "program": "dft", "known_error": "In our tests on 74 crystals, none a known magnet or with a U, 83 quadrupole couplings lay typically 10% from the measured ones, but small ones can be far off, and in four salts with nearly degenerate d orbitals Fe's Mössbauer splittings were mostly 1.6 to 3 times too large."}, "notes": ["The gradients are for atoms at rest. Vzz is the tensor's principal value of largest size. A coupling is the size of eQVzz/h, for the isotope's tabulated quadrupole moment Q (Stone, IAEA, INDC(NDS)-0833, 2021). A site's number counts its element's sites in the structure's order.", "Spin–orbit coupling is left out, which can move the gradients at and beside Ta. In our tests it moved some heavy elements' by next to nothing, and Bi's in Bi₂Se₃ by over half.", "The gradients are those of the magnetic state, whose order, uneven filling of the orbitals or slight distortion can give a site a gradient or an asymmetry that the structure's symmetry forbids. Where it makes a site's atoms differ, the largest is given. An NQR line leaves out the hyperfine field of that order, which would split it.", "The remaining notes are on the crystal's structure and ground state.", "r²SCAN puts the magnetic metals Cr, Fe and Co too low in energy beside many of their compounds, so one that has been made can seem unstable, most of all where that element is among its competing phases.", "r²SCAN can give a metal moments that are too large, or that the real one lacks, and can choose the wrong order."], "caution": "The crystal's structure or ground state is in some doubt; see the notes after the results.", "values": {"sites": {"Ta1": {"Vzz_1e21_V_per_m2": -9.75, "asymmetry": 0.0, "isotope": "181Ta", "quadrupole_coupling_size_MHz": 747, "highest_NQR_line_MHz": 160}, "Ta2": {"Vzz_1e21_V_per_m2": 8.89, "asymmetry": 0.0, "isotope": "181Ta", "quadrupole_coupling_size_MHz": 681, "highest_NQR_line_MHz": 146}, "Nb": {"Vzz_1e21_V_per_m2": -0.49, "asymmetry": 0.0, "isotope": "93Nb", "quadrupole_coupling_size_MHz": 3.8, "highest_NQR_line_MHz": 0.633}, "Fe1": {"Vzz_1e21_V_per_m2": -8.29, "asymmetry": 0.0}, "Fe2": {"Vzz_1e21_V_per_m2": -5.84, "asymmetry": 0.0}, "Fe3": {"Vzz_1e21_V_per_m2": -4.95, "asymmetry": 0.25}, "Fe4": {"Vzz_1e21_V_per_m2": -6.41, "asymmetry": 0.57}, "Ga": {"Vzz_1e21_V_per_m2": -0.2, "asymmetry": 0.0, "Vzz_axis": "along c (towards a neighbouring Ta)", "isotope": "69Ga", "quadrupole_coupling_size_MHz": 0.819, "highest_NQR_line_MHz": 0.409}}}, "structure": {"cell": {"a": 4.836, "c": 7.85}, "sites": [["Ta", "1a", 0, 0, 0], ["Ta", "1b", "1/3", "2/3", 0.4901], ["Nb", "1a", 0, 0, 0.617], ["Fe", "1c", "2/3", "1/3", 0.0575], ["Fe", "1c", "2/3", "1/3", 0.5582], ["Fe", "3d", 0.4968, 0.5032, 0.8077], ["Fe", "3d", 0.8349, 0.1651, 0.3067], ["Ga", "1b", "1/3", "2/3", 0.1155]], "relaxed_in": "r²SCAN", "starting_structure": "a calculated one, made by putting other elements into a structure from the Materials Project or the Crystallography Open Database and relaxing it with the learned potential PET-OMat"}, "ground_state": {"method": "r²SCAN", "program": "dft", "energy_above_hull_meV_per_atom": 76, "magnetic_order": "ferrimagnetic", "kind_of_order_is_decided_in_this_method": false}, "notes_on_the_results": {"notes": ["By Löwdin's projections, Ga's p orbital along the axis of Vzz holds 0.95 electrons, and the two across it 0.94 each on average. These counts move charge from anions to cations, so they compare only between sites with like neighbours, and to about 0.03 electron. In our tests an imbalance of under 0.2 electron followed the gradient poorly.", "At Ta1, Ta2, Nb, Fe1, Fe2, Fe3 and Fe4, a coarser mesh of k-points may change the gradient by up to a quarter, or by 0.04 × 10²¹ V/m² where it is small.", "The remaining notes are on the crystal's structure and ground state.", "The magnetic order is undecided, since the lowest states are too close to rank with confidence."]}, "run_times": {"this_property": ["r²SCAN single point with electric field gradients, 2 runs (12 atoms, spin-polarised): 61 s (700 k-points) and 1.9 min (1,352 k-points) on 16 vCPUs (AMD EPYC).", "r²SCAN single point (12 atoms, 800 k-points, spin-polarised): 80 s on 16 vCPUs (AMD EPYC).", "Together these used 67 vCPU-minutes."]}}